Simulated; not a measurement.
{"formula": "La2RuPd3Ge4", "space_group": "P-4m2", "property": "surface energy and work function", "of": {"face": "(0 0 1)", "terminations": ["La, with Ge at 1.34 Å beneath it as cut", "Pd, with 2 Ge at 1.35 Å beneath it as cut"]}, "method": {"name": "r²SCAN on a slab", "program": "dft", "known_error": "In our r²SCAN tests, work functions were 0.2 eV too low on average and up to 0.7 (37 faces of 16 crystals), and five elements' mean surface energies within 21% of measurement; compounds' are untested."}, "notes": ["The surface stress is rough: in our test on one face of a metal, it went from 0.8 to 1.9 N/m with the mesh and the thickness.", "The cut breaks 21.7 La–Ge (3.33 Å), 21.7 La–Pd (3.26 Å) and 5.4 Pd–Ge (2.53 Å) bonds per nm², for the two new faces together.", "The slab's two sides differ, so its energy and stress are their means, and any pair of numbers is in the order of the terminations.", "The slab is bare and stoichiometric. A learned potential (PET-OMat) chose its cut and starting positions, from which r²SCAN relaxed it, with its middle held. A reconstruction may have been missed, and no other thickness was tried."], "structure": {"cell": {"a": 4.295, "c": 10.386}, "sites": [["La", "2g", 0, 0.5, 0.2552], ["Ru", "1a", 0, 0, 0], ["Pd", "1b", 0.5, 0.5, 0], ["Pd", "2g", 0, 0.5, 0.6303], ["Ge", "1c", 0.5, 0.5, 0.5], ["Ge", "1d", 0, 0, 0.5], ["Ge", "2g", 0, 0.5, 0.8742]], "relaxed_in": "r²SCAN", "starting_structure": "a calculated one from the Alexandria database", "slab": {"atoms": 20, "thickness_A": 20.8, "surface_cell": {"a": 4.29, "b": 4.29, "gamma": 90.0}}}, "values": {"mean_surface_energy_J_per_m2": 1.46, "work_function_eV": [2.12, 4.51], "mean_tensile_surface_stress_averaged_over_directions_N_per_m": 1.0, "outer_atoms_move_out_from_slab_middle_A": [{"La": -0.4}, {"Pd": -0.12}]}, "ground_state": {"method": "r²SCAN", "program": "dft", "energy_above_hull_meV_per_atom": 19, "magnetic_order": "none"}, "notes_on_the_results": {"notes": ["Another cut of this face gives 1.43 J/m², as the mean of its two sides."]}, "run_times": {"this_property": ["The learned potential PET-OMat, first guess at the structure, which DFT may not use (10 atoms): 17 s on 4 vCPUs (Intel Xeon).", "The learned potential PET-OMat, screening and relaxations of candidate slabs, 3 runs (at most 112 atoms): from 24 s (1 face) to 3.0 min (13 faces) on 16 vCPUs (Intel Xeon), summing to 4.4 min.", "r²SCAN relaxation in a fixed cell, 4 runs (cell with vacuum): from 61 s (20 atoms, 81 k-points, 5 steps) to 2.8 min (40 atoms, 18 k-points, 6 steps) on 16 vCPUs (Intel Xeon), summing to 7.9 min.", "r²SCAN single point, 8 runs: from 20 s (10 atoms, 1,183 k-points) to 2.5 min (40 atoms, 45 k-points, cell with vacuum) on 16 vCPUs, summing to 9.5 min.", "Together these used 5.8 vCPU-hours.", "These runs were for 4 cuts of its faces together."]}}